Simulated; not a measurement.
{"formula": "CaCu3O(PO4)3", "space_group": "P2_1/m", "property": "magnetic ground state among collinear orders", "method": {"name": "r²SCAN", "program": "dft", "known_error": "On insulators without a U in our tests, it told rightly whether a magnet has a net moment or is an antiferromagnet in 124 of 135, missed measured ordered moments by 0.4 μB on average, and gave an order to 9 of 22 that really have none. Its competing phases and elements may have used any of our builds. Put on one zero, their energies agreed within 0.13 meV per atom in nine of ten, but about one magnetic run in fifty ended in another state."}, "notes": ["The moments are spins alone, and a site's is that within a sphere whose radius is about 0.4 of its atom's shortest bond.", "A label such as Cu1 counts that element's sites, in the structure's order."], "caution": "Some of these results are doubtful; see the notes after them.", "structure": {"cell": {"a": 7.391, "b": 6.222, "c": 10.077, "beta": 100.01}, "sites": [["Ca", "2e", 0.3314, 0.25, 0.7991], ["Cu", "2a", 0, 0, 0], ["Cu", "2e", 0.3579, 0.25, 0.2005], ["Cu", "2e", 0.7789, 0.25, 0.4384], ["P", "2e", 0.2074, 0.25, 0.4812], ["P", "2e", 0.6859, 0.25, 0.1122], ["P", "2e", 0.7457, 0.25, 0.7632], ["O", "2e", 0.0194, 0.25, 0.3881], ["O", "2e", 0.1138, 0.25, 0.1084], ["O", "2e", 0.3519, 0.25, 0.3907], ["O", "2e", 0.4878, 0.25, 0.0339], ["O", "2e", 0.6431, 0.25, 0.258], ["O", "2e", 0.8123, 0.25, 0.6301], ["O", "2e", 0.9254, 0.25, 0.8743], ["O", "4f", 0.2098, 0.5437, 0.9087], ["O", "4f", 0.2368, 0.0602, 0.5819], ["O", "4f", 0.378, 0.5615, 0.2107]], "relaxed_in": "r²SCAN", "starting_structure": "a calculated one from the Materials Project"}, "values": {"magnetic_order": "antiferromagnetic", "kind_of_order_is_decided_in_this_method": true, "net_moment_μB_per_formula_unit": 0.0, "site_moments_μB": {"Cu1": [1.01, -1.01, 0.98, -0.98], "Cu2": [0.96, -0.96], "Cu3": [0.97, -0.97], "O1": [0.21, -0.21], "O2": [0.67, -0.67, 0.27, -0.27], "O3": [0.04, -0.04], "O4": [0.08, -0.08], "O5": [0.04, -0.04], "O6": [0.04, -0.04], "O7": [0.19, -0.19, 0.0], "O8": [0.09, -0.09], "O9": [0.08, -0.08], "O10": [0.07, -0.07]}, "list_of_orders": [{"order": "the ground state's order (spins opposed in half of the Cu1–Cu1 pairs at 3.11 Å, all of the Cu2–Cu3 pairs at 3.57 Å, half of the Cu3–Cu3 pairs at 4.52 Å and 3/4 of the Cu1–Cu3 pairs at 5.83 Å)", "energy_meV_per_magnetic_atom": -36}, {"order": "spins opposed in half of the Cu1–Cu1 pairs at 3.11 Å, all of the Cu2–Cu3 pairs at 3.57 Å, half of the Cu3–Cu3 pairs at 4.52 Å and 1/4 of the Cu1–Cu3 pairs at 5.83 Å", "energy_meV_per_magnetic_atom": -34}, {"order": "spins opposed in none of the Cu1–Cu1 pairs at 3.11 Å, all of the Cu2–Cu3 pairs at 3.57 Å, all of the Cu3–Cu3 pairs at 4.52 Å and all of the Cu1–Cu3 pairs at 5.83 Å", "energy_meV_per_magnetic_atom": -17.5}, {"order": "spins opposed in all of the Cu1–Cu1 pairs at 3.11 Å, all of the Cu2–Cu3 pairs at 3.57 Å, none of the Cu3–Cu3 pairs at 4.52 Å and half of the Cu1–Cu3 pairs at 5.83 Å", "energy_meV_per_magnetic_atom": -2.8}, {"order": "parallel spins", "energy_meV_per_magnetic_atom": 0}]}, "ground_state": {"method": "r²SCAN", "program": "dft", "energy_above_hull_meV_per_atom": 91}, "notes_on_the_results": {"notes": ["By their coarse meshes of k-points, the list's energies can be several meV off.", "Spins are opposed in half of the Cu1–Cu1 pairs at 3.11 Å and in 1/4 of the Cu1–Cu2 pairs at 3.41 Å.", "This is the lowest state found from 38 collinear starts. The list's distances and energies, per Cu, are from rougher runs with fewer k-points, on the structure relaxed from parallel spins. With the two compared states relaxed and with the full k-points, this state lies 42 meV per Cu below parallel spins. The list leaves out further states, from −16.3 up.", "By our own fit to the orders' energies, the couplings compete. So a non-collinear order, which this search leaves out, is likely to be lower on the undistorted crystal, although this order's distortion can make up for that.", "In its magnetic order, a distortion shifts atoms by up to 0.05 Å, which is averaged out in the structure that is given. Before that averaging, half of Cu1 has 6 O at 1.95 to 2.02 Å and half has 6 O at 1.95 to 2.03 Å.", "Without a U, the gap in r²SCAN of a compound with moments on an open d shell can be several times too narrow."]}}